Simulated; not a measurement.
{"formula": "Mg6Ni16As7", "space_group": "Fm-3m", "property": "Bader charges", "method": {"name": "r²SCAN, with Bader's analysis of the density", "program": "our DFT code", "known_error": "In our tests on over 100 crystals, our DFT code's and VASP's mean charges of an element differed by 0.01 e in the median, and by about 0.3 e at most, in perchlorates, where our DFT code's match a calculation with all the electrons."}, "notes": ["Sites are numbered by element in the order of the structure's list, and are given only where an element's atoms differ by 0.05 e or more.", "A Bader charge is not an oxidation state: in a salt it's usually smaller, and in an alloy it also counts how the atoms share the space.", "Our own script averages the atoms' charges, and gives any maximum of the density on a bond between two like atoms of a non-metal or metalloid to those atoms.", "Electrons between the atoms, as in an electride, count as an atom's unless the density has a maximum there."], "structure": {"cell": {"a": 11.432}, "sites": [["Mg", "24e", 0.2999, 0, 0], ["Ni", "32f", 0.1183, 0.1183, 0.1183], ["Ni", "32f", 0.332, 0.332, 0.332], ["As", "4a", 0, 0, 0], ["As", "24d", 0, 0.25, 0.25]], "relaxed_in": "r²SCAN", "starting_structure": "a calculated one from the Materials Project"}, "values": {"mean_charges_e": {"Mg": 1.59, "Ni": -0.33, "As": -0.6}, "charges_of_unlike_sites_e": {"Ni1": -0.15, "Ni2": -0.51, "As1": -0.39, "As2": -0.64}, "mean_basin_volumes_Å3": {"Mg": 6.0, "Ni": 13.7, "As": 16.8}}, "ground_state": {"method": "r²SCAN", "program": "our DFT code", "energy_above_hull_meV_per_atom": 8, "magnetic_order": "none"}, "run_times": {"this_property": ["Our DFT code, r²SCAN single point with Bader charges (29 atoms, 6×6×6 k-mesh): 1.9 min on 4 vCPUs (AMD EPYC)."]}}